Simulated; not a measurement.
{"formula": "C4H16Mn2N2O14P2", "space_group": "P2_1/c", "property": "magnetic ordering temperature, exchange couplings and magnons", "method": {"name": "r²SCAN+U+rVV10 (U = 1.7 eV on Mn) fit to collinear orders' energies, with a classical Monte Carlo", "program": "The DFT code and UppASD 6.0.2", "known_error": "On oxides and fluorides with a U it was mostly too low, and came within a quarter of the measured ordering temperature for 7 of 9 in our first test but only 1 of 11 in a second, where it gave 0.1 to 2 times the measured one, and it was far too high for a ferromagnetic iodide."}, "notes": ["The couplings are from the energies of collinear orders, with the relaxed crystal held. 14 runs were made, in cells of up to 160 atoms. The k-meshes have 8 to 16 points.", "The magnons are from linear spin-wave theory without anisotropy.", "The Curie–Weiss temperature is much rougher than an ordering temperature, and can have the wrong sign where couplings compete.", "A coupling's neighbours are the number of such pairs that an atom of its first site has, on average.", "With the same couplings, quantum spins S would have mean-field and Curie–Weiss temperatures (S + 1)/S times as large as these classical ones.", "With a U the couplings and magnons may still be too strong. Classical spins order too low, which can hide that in the temperature.", "The remaining notes are on the crystal's structure and ground state.", "In our tests on oxides of divalent Mn or Ni, the gap in r²SCAN with a U was mostly too narrow, by up to 1.8 eV.", "r²SCAN+U+rVV10 can choose the wrong magnetic order, or give one to a crystal that really has none."], "caution": "Some of these results are doubtful; see the notes after them.", "values": {"neel_temperature_K": 3.9, "mean_field_temperature_K": 9.4, "curie_weiss_temperature_K": -9.2, "model_keeps_the_order": true, "magnon_bandwidth_meV": 0.9, "fastest_magnon_speed_km_per_s": 0.42, "slowest_magnon_speed_km_per_s": 0.27, "mean_spins_with_what_they_induce_μB": {"Mn": 5.0}, "chief_couplings": [{"pair": "Mn–Mn", "distance_Å": 5.15, "neighbours": 2, "spins": "parallel", "J_meV": 0.01}, {"pair": "Mn–Mn", "distance_Å": 5.31, "neighbours": 2, "spins": "opposed", "J_meV": -0.2}, {"pair": "Mn–Mn", "distance_Å": 5.85, "neighbours": 1, "spins": "opposed", "J_meV": -1.61}, {"pair": "Mn–Mn", "distance_Å": 6.06, "neighbours": 2, "spins": "opposed", "J_meV": -0.19}, {"pair": "Mn–Mn", "distance_Å": 6.43, "neighbours": 1, "spins": "parallel", "J_meV": 0.0}]}, "structure": {"cell": {"a": 5.314, "b": 8.83, "c": 15.43, "beta": 102.1}, "sites": [["N", "4e", 0.0532, 0.073, 0.1166], ["H", "4e", -0.0007, 0.1839, 0.1022], ["H", "4e", 0.0898, 0.516, 0.3585], ["H", "4e", 0.1638, 0.6217, 0.5573], ["H", "4e", 0.208, 0.079, 0.1705], ["H", "4e", 0.281, 0.0525, 0.0221], ["H", "4e", 0.3392, 0.656, 0.8777], ["H", "4e", 0.4307, 0.1816, 0.4493], ["H", "4e", 0.3661, 0.7325, 0.7922], ["Mn", "4e", 0.2987, 0.5027, 0.1823], ["C", "4e", 0.0948, 0.5566, 0.9865], ["C", "4e", 0.1151, 0.5043, 0.5386], ["P", "4e", 0.1893, 0.2345, 0.3212], ["O", "4e", 0.0398, 0.608, 0.9087], ["O", "4e", 0.098, 0.7032, 0.2068], ["O", "4e", 0.2549, 0.1019, 0.8009], ["O", "4e", 0.2899, 0.5894, 0.0439], ["O", "4e", 0.254, 0.2191, 0.4272], ["O", "4e", 0.3502, 0.1199, 0.2827], ["O", "4e", 0.4712, 0.6965, 0.8484]], "relaxed_in": "r²SCAN+U+rVV10 (U = 1.7 eV on Mn)", "starting_structure": "a measured one from the Crystallography Open Database"}, "ground_state": {"method": "r²SCAN+U+rVV10", "program": "dft", "energy_above_hull_meV_per_atom": 56, "magnetic_order": "antiferromagnetic"}, "notes_on_the_results": {"notes": ["They are fitted to E = −Σ J e·e over pairs of unit vectors, so a positive J favours parallel spins. There are 7 couplings, out to 8.9 Å, which take in those of longer bonds. Of the couplings, 2 are too small to tell from none, and taken as none. The fit has no separate term for one bond within that reach, at 8.54 Å, so its coupling is either missing or taken in by others. The fit misses the energies by 0.00 meV per spin, where those energies span 2.4 meV per spin.", "All of one atom's couplings add up to: Mn +2.42 meV. In such a sum each counts as positive where it favours this order. In the model, parallel spins lie 2.4 meV per spin above this order, with the structure held.", "In the model this order is stable against every small turn, so no spiral, canting or other order lies lower."]}, "run_times": {"this_property": ["r²SCAN+U+rVV10 single point, 14 runs (spin-polarised): from 19 s (80 atoms, 16 k-points) to 44 s (160 atoms, 15 k-points) on 16 vCPUs, summing to 7.2 min.", "UppASD, classical Heisenberg Monte Carlo temperature scan with the model's ground state and spin waves (8 spins and 32 couplings per cell, supercells of some thousands of spins): 23 s on 16 vCPUs (AMD EPYC).", "Together these used 2.0 vCPU-hours."]}}